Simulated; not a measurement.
{"formula": "Ca2GeSiN4", "space_group": "I-4", "property": "point defect", "of": {"defect": "P on Si's site"}, "method": {"name": "HSE06 supercell at one k-point, with the atoms held where r²SCAN left them after a search in PBEsol, and corrected for its size", "program": "VASP 6.6.1, with our DFT code for the band gap and the permittivities, and pydefect 0.10.1 for the correction"}, "notes": ["Charges from +1 to −3 were calculated, in a supercell of 64 atoms whose images lie 10.3 Å apart. There, at one mean-value k-point, away from Γ, VASP relaxed 14 defect structures with PBEsol, and then, with r²SCAN, the best at each charge that the defect held. A relaxation stops, often at its first step in the second functional, once it is predicted to gain under 4 meV more in the first or 8 meV in the second, and that gain is counted. One that runs out of steps may have up to 50 meV left. The size correction (after Kumagai and Oba) uses a static permittivity of 11 to 21 by axis.", "VASP then ran HSE06 on six of the defect's structures and on the perfect cell, with the atoms held. Those are the states that were stable in r²SCAN or might become so, and the hybrid hasn't tested any other charge. The valence-band top is the perfect cell's highest level, moved by r²SCAN's step from its k-point to the true top, and the gap of 5.0 eV is HSE06's by our DFT code.", "Only the nearest neighbours are listed, so longer bonds may be left out.", "The remaining notes are on the crystal's structure and ground state.", "The gap in r²SCAN is typically 20 to 30% too narrow, by our tests."], "caution": "Some of these results are doubtful; see the notes after them.", "structure": {"cell": {"a": 5.327, "c": 7.068}, "sites": [["Ca", "2a", 0, 0, 0], ["Ca", "2c", 0, 0.5, 0.25], ["Ge", "2b", 0, 0, 0.5], ["Si", "2d", 0, 0.5, 0.75], ["N", "8g", 0.1591, 0.2599, 0.6295]], "relaxed_in": "r²SCAN", "starting_structure": "a calculated one from the Open Quantum Materials Database"}, "values": {"host_band_gap_eV": 5.01, "stable_charges": [1, -1, -2, -3], "transition_levels": [{"charges": "+1/-1", "above_valence_band_eV": 3.77, "below_conduction_band_eV": 1.23}, {"charges": "-1/-2", "above_valence_band_eV": 4.72, "below_conduction_band_eV": 0.28}, {"charges": "-2/-3", "above_valence_band_eV": 4.91, "below_conduction_band_eV": 0.09}]}, "ground_state": {"method": "r²SCAN", "program": "our DFT code", "energy_above_hull_meV_per_atom": 16, "magnetic_order": "none"}, "notes_on_the_results": {"notes": ["As the Fermi level rises through the gap, the defect's charge goes from +1 to −1, then −2, then −3. (+1/−1) lies 3.77 eV above the valence-band top and 1.23 eV below the conduction-band bottom. It takes more than one electron at once (negative U), and there the charge 0 lies 0.41 eV higher. (−1/−2) lies 4.72 eV above the valence-band top and 0.28 eV below the conduction-band bottom. (−2/−3) lies 4.91 eV above the valence-band top and 0.09 eV below the conduction-band bottom.", "Counting from the valence-band top, the study from r²SCAN's energies, in the same gap, has (+1/0) at 3.64 eV; (0/−1) at 3.80 eV; (−1/−2) at 4.60 eV; (−2/−3) at 4.88 eV. That study's energy at a charge of 0 isn't plain r²SCAN's, whose self-interaction tends to spread a carrier. The trapped electron's energy is taken from its orbital, as calculated in the same structure without that carrier. Not all of that study's levels are settled.", "At a charge of +1, it has 4 N at 1.66 Å, where Si had 4 N at 1.76 Å. At a charge of −1, it has 4 N at 1.59 to 1.71 Å, where Si had 4 N at 1.76 Å. At a charge of −2, with one unpaired electron and 75% of the atoms' spin on one Ge and two N, it has 4 N at 1.61 to 1.71 Å, where Si had 4 N at 1.76 Å. At a charge of −3, it has 3 N at 1.65 to 1.75 Å, where Si had 4 N at 1.76 Å (of which 1 N is now 2.79 Å away), and lies 0.4 Å off the site, and 2 N atoms have moved 0.7 to 0.8 Å off their sites.", "With self-interaction taken out, the study in r²SCAN traps an electron 1.37 eV from the conduction-band bottom, at a charge of 0. Methods can differ by half an eV or more on such a carrier, even on one structure.", "That near the conduction-band bottom, and at so high a charge, (−1/−2) and (−2/−3) may not lie in the gap at all, given the error of the correction for the cell's size.", "The charge −2 is stable by only 0.10 eV, which is within this method's error, so it may not be stable at all. In the study in r²SCAN, the last electron at a charge of −2 and −3 is bound hardly more deeply, if at all, than one that traps itself in the perfect crystal, which gains 0.82 eV with its self-interaction avoided. So it may belong or pass to the host, and those charges may not be stable. HSE06 often makes so wide a gap too narrow, by a few tenths of an eV or, in the widest, by over 2 eV, so levels may lie further from one edge or both than is given, and one just inside the true gap may be missed.", "The remaining notes are on the crystal's structure and ground state.", "The crystal lies 16 meV per atom above another structure of this formula, one from our own calculations in space group Pc."], "on_the_method": {"known_error": "Twenty donors' levels were 0.13 eV from measured ones on average, but the eight deeper than 0.1 eV were 0.3 off and the worst 1.2."}}, "run_times": {"this_property": ["Our DFT code, r²SCAN single point (8 atoms, 108 k-points): 5 s on 4 vCPUs (AMD EPYC).", "Our DFT code, HSE06 single point with band energies (8 atoms, 4×4×4 k-mesh, bands at 2 k-points): 15 s on 16 vCPUs (AMD EPYC).", "Our DFT code, r²SCAN single point with band energies (8 atoms, 6×6×6 k-mesh, bands at 4 k-points): 7 s on 4 vCPUs (AMD EPYC).", "Our DFT code, r²SCAN DFPT Γ-point phonons, permittivity and Born charges with their ground state (8 atoms, 108 k-points, further k-points of its own for the field's response): 13 s on 16 vCPUs (AMD EPYC).", "pydefect, finite-size charge corrections, 25 runs: 2 s each on 4 vCPUs, summing to 50 s.", "Its runs, timed or not, include those on the perfect crystal, and the semilocal search for the defect's structures."]}}